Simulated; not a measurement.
{"property": "adsorption energy", "adsorbate": "EtSH", "adsorbate_name": "ethanethiol", "adsorbate_formula": "C2H6S", "surface": "bare Ir(111)", "series": ["Adsorption of H2S and the thiols, RSH, on bare Ir(111), changing the group R", "Adsorption of ethyl compounds, EtX, on bare Ir(111), changing the head group X", "Adsorption of EtSH on the close-packed faces of bare metals, changing the metal"], "definition": "The energy of the slab with one adsorbate, less those of the relaxed clean slab and the free adsorbate, so that a negative one means binding. It has no zero-point, thermal or spin–orbit term.", "method": "Plane-wave PAW DFT, with a dipole correction and Gaussian smearing of 0.2 eV, extrapolated to none. r²SCAN+rVV10 relaxed the slabs at a cutoff of 570 eV with a shifted 2×2 mesh, and their energies are single points with a shifted 3×3 mesh. rev-vdW-DF2 and vdW-DF2 each relaxed the lowest structure and its references again, with no search of its own (so a looser form may be lower in it) and with the slab scaled to its own lattice, at 510 eV (570 for vdW-DF2). The free adsorbate is in a box, at Γ with 0.01 eV of smearing, relaxed from a conformer that the learned potential OrbMol chose. The DFT code's cutoffs are the middle of a smooth edge, and its single points have its search for lower electronic states. The slab's runs have no spin.", "slab": "The slab was cut from the bulk crystal, with 4 atomic layers. The lowest 2 are held at the bulk's places. Its cell has 64 Ir, and one adsorbate on one side, which is 0.98 per nm².", "search": "The learned potential PET-MAD with D3 and another learned potential proposed poses from 240 starts and 48 further moves. DFT took a few steps in 10 trials, and went on to relax 4. The search was for the whole molecule, and didn't look for its reactions, whose products may lie much lower. Starts were put in contact, so a barrier may lie between the gas and a structure here.", "known_errors": "Against 16 measured energies of NH₃ and small organic molecules on Cu, Ag, Au and Pt, r²SCAN+rVV10 failed our check. It missed them by 0.22 eV on average (31% of their mean), always binding too strongly, and changes between like cases by 0.22 eV (42%). The other methods' errors in the energies were 11% in rev-vdW-DF2, 34% in vdW-DF2 and 55% in RPBE (4 cases). Against the RPA on its own structures, on Cu, Ru, Mo and TiN, r²SCAN+rVV10 bound molecules more strongly by 0.42 eV on average (44%, in 38 cases), and atoms and radicals by 0.45 eV (12%, in 17). rev-vdW-DF2 did so by 21% and 13%. In 70 random cases, two searches that were at least as thorough as this one differed by over 0.05 eV in five (by up to 1.2 eV, or about 50%), and in a sixth only one of them found a minimum with the molecule whole. So a lower structure is missed in a few per cent or more. In 25 cases, 1.3 to 2 times the area moved the energy by 0.02 eV on average (1%), and 0.19 at most. On ten metallic faces two more held layers moved CO's and O's energies by 0.06 eV on average (2%), and by 0.13 at most. ", "adsorption_energy_eV": {"r²SCAN+rVV10": -1.7, "rev-vdW-DF2": -1.48}, "log10_of_the_desorption_rate_per_s": {"about": "Only an estimate, which takes the binding energy for the barrier. Its prefactor of 1e16 per second is assumed, and could be off by two or three powers of ten. Each 0.1 eV of error in the energy is about another, and r²SCAN+rVV10 mostly binds too strongly, so the true rate is probably higher, and may lie outside the range. A reaction may come first.", "150 °C": {"r²SCAN+rVV10": -4, "range_over_the_functionals": [-4, 4]}, "300 °C": {"r²SCAN+rVV10": 1, "range_over_the_functionals": [1, 7]}}, "in_r²SCAN+rVV10": {"geometry": {"about": "A bond here is a distance within 0.4 Å of the sum of two covalent radii, or 0.3 Å with H.", "binding": "Its S is bonded to 1 Ir of the surface.", "bonds_to_the_surface": {"adsorbate S (which had bonds to 1 C and 1 H) to surface Ir": {"ang": [2.31], "bond_index_ICOBI": [0.51]}}, "height_of_its_lowest_S_over_the_outermost_Ir_ang": 2.43, "its_most_changed_bonds_free_and_adsorbed_ang": {"S–C": [[1.822, 1.838]], "S–H": [[1.343, 1.354]]}, "angles_free_and_adsorbed_deg": {"at its bonded S": [[96.6], [95.3]]}, "largest_move_in_the_slab_but_for_H_ang": {"Ir": 0.13}, "shortest_distance_to_its_periodic_images_ang": 6.65}, "parts_of_the_energy_eV": {"straining_the_slab": 0.12, "straining_the_adsorbate": 0.05, "joining_the_two_in_those_shapes": -1.87}, "rVV10's_term_within_the_whole_eV": -0.43, "bader_charges_e": {"net_on_the_adsorbate's_atoms": 0.23, "at_its_closest_bonds_before_and_after": {"adsorbate S (which had bonds to 1 C and 1 H)": [0.0, 0.12], "surface Ir": [-0.07, 0.01]}}, "dipole_of_the_free_adsorbate_debye": 1.72, "work_function_clean_and_covered_eV": [5.63, 4.47], "d_band_centre_of_the_clean_site_from_the_fermi_level_eV": {"Ir": -2.32}, "other_relaxed_structures": [{"binding": "Its S is bonded to 1 Ir of the surface.", "closest_bonds": ["adsorbate S (which had bonds to 1 C and 1 H) to surface Ir, 2.31 Å"], "energy_from_the_same_zero_eV": -1.67}, {"binding": "Its S is bonded to 2 Ir of the surface.", "closest_bonds": ["adsorbate S (which had bonds to 1 C and 1 H) to surface Ir, 2.26 Å", "adsorbate S (which had bonds to 1 C and 1 H) to surface Ir, 2.27 Å"], "energy_from_the_same_zero_eV": -1.64}], "structure": {"about": "In Å, from the slab's nearest atom, with z along the outward normal.", "cell_ang": [[10.844, 0.0, 0.0], [-5.422, 9.391, 0.0], [0.0, 0.0, 28.0]], "adsorbate": ["C 2.37 0.27 3.32", "C 1.07 1.01 3.14", "S -0.18 -0.06 2.31", "H 3.10 0.92 3.81", "H 2.25 -0.64 3.92", "H 2.81 -0.02 2.35", "H 0.61 1.27 4.10", "H 1.19 1.91 2.53", "H -1.22 0.78 2.53"], "nearest_atoms_of_the_slab": ["Ir 0.00 0.00 0.00", "Ir 2.73 0.00 -0.13", "Ir 1.35 2.37 -0.14", "Ir -1.37 2.38 -0.13", "Ir -2.74 -0.01 -0.13", "Ir -1.38 -2.36 -0.13", "Ir 5.42 0.00 -0.13", "Ir 4.06 -2.35 -0.13", "Ir 4.06 2.35 -0.13", "Ir 1.36 -2.37 -0.13"]}}, "as_the_other_functionals_relaxed_it": {"rev-vdW-DF2": {"lattice_longer_by_percent": 0.6, "bond_from_its_S_to_Ir_ang": 2.34}, "vdW-DF2": {"lattice_longer_by_percent": 4.0, "bond_from_its_S_to_Ir_ang": 2.43}}, "orbital_levels_from_the_vacuum_eV": {"about": "An empty level within 1.2 eV of the vacuum is left out.", "r²SCAN+rVV10": {"free_adsorbate": {"highest_filled": -5.78}}}, "runs_below": "They are those on the slab with its adsorbate, and any that ran out of memory. The references' had like inputs, and are left out with their warnings. The first steps were stopped after six on purpose, which the DFT code can call a failure.", "run_times": ["relaxations with a learned potential, and not DFT (73 atoms): 22 s on one shared H100.", "search for poses with the learned potential PET-MAD-S 1.6.0 and D3 (73 atoms): 820 s on 16 vCPUs (AMD EPYC).", "r²SCAN+rVV10 first steps from several poses in the DFT code, 3 runs (73 atoms): 492 to 1,047 s each on 8 vCPUs (AMD EPYC).", "r²SCAN+rVV10 relaxation, 4 runs (73 atoms): 90 to 328 s each on 8 vCPUs (AMD EPYC).", "r²SCAN+rVV10 single point, 4 runs (73 atoms): 409 to 794 s each on 8 vCPUs (AMD EPYC).", "rev-vdW-DF2 relaxation (73 atoms): 309 s on 8 vCPUs (Intel Xeon).", "rev-vdW-DF2 single point (73 atoms): 172 s on 8 vCPUs (AMD EPYC).", "vdW-DF2 relaxation (73 atoms): 488 s on 8 vCPUs (AMD EPYC).", "vdW-DF2 single point (73 atoms): 189 s on 8 vCPUs (AMD EPYC)."]}